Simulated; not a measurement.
{"formula": "Cs2Ni3Se4", "space_group": "Fmmm", "property": "electric field gradients and quadrupole couplings", "method": {"name": "r²SCAN+rVV10", "program": "our DFT code", "known_error": "In our tests on 74 crystals, 83 quadrupole couplings of various elements lay typically 10% from the measured ones, and within 25% four times in five, though small ones can be far off."}, "notes": ["The gradients are for atoms at rest. Vzz is the tensor's principal value of largest size. A coupling is the size of eQVzz/h, for the isotope's tabulated quadrupole moment Q (Stone, IAEA, INDC(NDS)-0833, 2021). A site's number counts its element's sites in the structure's order."], "caution": "Some of these results are doubtful; see the notes after them.", "structure": {"cell": {"a": 6.156, "b": 10.51, "c": 14.463}, "sites": [["Cs", "8i", 0, 0, 0.34], ["Ni", "4a", 0, 0, 0], ["Ni", "8e", 0.25, 0.25, 0], ["Se", "16m", 0, 0.1676, 0.1046]], "relaxed_in": "r²SCAN+rVV10", "starting_structure": "a calculated one from the Materials Project"}, "values": {"sites": {"Cs": {"Vzz_1e21_V_per_m2": -5.8, "asymmetry": 0.43, "Vzz_axis": "along b", "isotope": "133Cs", "quadrupole_coupling_size_MHz": 0.481, "highest_NQR_line_MHz": 0.101}, "Ni1": {"Vzz_1e21_V_per_m2": -11.6, "asymmetry": 0.43, "isotope": "61Ni", "quadrupole_coupling_size_MHz": 45.4, "highest_NQR_line_MHz": 23.4}, "Ni2": {"Vzz_1e21_V_per_m2": -12.2, "asymmetry": 0.38, "isotope": "61Ni", "quadrupole_coupling_size_MHz": 48.0, "highest_NQR_line_MHz": 24.6}, "Se": {"Vzz_1e21_V_per_m2": -2.64, "asymmetry": 0.3}}}, "ground_state": {"method": "r²SCAN+rVV10", "program": "our DFT code", "energy_above_hull_meV_per_atom": 0, "magnetic_order": "none"}, "notes_on_the_results": {"notes": ["The gradient at Ni1 and Ni2 is less sure than the known error says. In our repeats of gradients over 0.3 × 10²¹ V/m² that passed our other checks, our DFT code's and VASP's sizes differed by over a quarter at 17 of 48 sites of Ni and 12 of 44 of Ir, against 4% of all others.", "The remaining notes are on the crystal's structure and ground state.", "At its size, the gap in r²SCAN+rVV10 is typically 20 to 40% too narrow, by our tests, and can be under half the real one."]}, "run_times": {"this_property": ["Our DFT code, r²SCAN+rVV10 single point with electric field gradients (9 atoms, 192 k-points): 26 s on 4 vCPUs (AMD EPYC)."]}}